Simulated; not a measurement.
{"formula": "KAsSe2", "space_group": "Cc", "property": "the gap and the moments in a hybrid functional", "method": {"name": "a hybrid functional, starting from the crystal as relaxed in r²SCAN+rVV10", "program": "dft", "settings": {"hybrid": "r2SCANh"}, "run_in": "r²SCANh", "as_run": ["The DFT code calculated the crystal as relaxed in r²SCAN+rVV10, with no atom moved, in r²SCANh, which has 10% exact exchange at every range, with the rest of exchange and correlation from r²SCAN."], "in_general": "Bands and any moments are made self-consistent in the hybrid from the ground state's magnetic order, with atoms held and without spin–orbit coupling. The less a crystal screens, the more exact exchange it needs. In our tests against 125 nonmagnetic solids' measured gaps, HSE06 was mostly nearer where PBE0 gave under 5 eV, which averaged 0.5 too wide. PBE0 was nearer above. Beyond 6.5 eV both fell short. The DFT code gives the levels and the moments, and our own scripts find the band edges among them.", "caveats": ["It is sometimes given in P1, a subgroup of this structure's Cc."]}, "notes": ["The DFT code calculated the crystal as relaxed in r²SCAN+rVV10, with no atom moved, in r²SCANh, which has 10% exact exchange at every range, with the rest of exchange and correlation from r²SCAN."], "structure": {"cell": {"a": 7.72, "b": 10.449, "c": 12.673, "beta": 108.74}, "sites": [["K", "4a", 0, 0.028, 0], ["K", "4a", 0.0606, 0.2808, 0.7653], ["As", "4a", 0.014, 0.4275, 0.4419], ["As", "4a", 0.0683, 0.3412, 0.173], ["Se", "4a", 0.3057, 0.4881, 0.2085], ["Se", "4a", 0.3557, 0.2259, 0.004], ["Se", "4a", 0.3409, 0.0529, 0.7416], ["Se", "4a", 0.3773, 0.1285, 0.4764]], "relaxed_in": "r²SCAN+rVV10", "starting_structure": "a calculated one from the Materials Project"}, "values": {"band_gap_by_r²SCANh_in_eV": 2.32}, "notes_on_the_results": {"notes": ["Band gap (r²SCANh): 2.32 eV, indirect, from a point near k = (0, 0.35, 0) to a point near k = (0.05, 1, −0.21). The least direct gap is 2.42 eV, at a point near k = (0.05, 1, −0.21). r²SCAN+rVV10's own gap is 1.77 eV, and its least direct gap is 1.87 eV. Here k is in the reciprocal axes of the conventional cell."]}, "run_times": {"this_calculation": ["r²SCANh single point with band energies (16 atoms, 30 k-points, bands at 7 k-points): 73 s on 32 vCPUs (AMD EPYC)."]}}